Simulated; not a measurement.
{"formula": "Ba5Si3", "space_group": "P4/ncc", "property": "relaxed structure and formation energy", "method": {"name": "r²SCAN", "program": "dft", "known_error": "On alloys and other crystals with few anions or none in our tests, it missed measured formation enthalpies by 0.05 eV per atom and volumes by 1.5% on average. Its competing phases and elements may have used one too. Put on one zero, their energies agreed within 0.13 meV per atom in nine of ten, but about one magnetic run in fifty ended in another state."}, "notes": ["A learned potential took the relaxation's first steps, and DFT finished it. No distortion of lower symmetry was looked for, except any that an order of spins or orbitals brings, so the crystal may be unstable against one.", "The hull is built from a list of measured and predicted phases of these elements, in the same method. Most of those were relaxed by a learned potential and then loosely by DFT, which in a few left the potential's cell as it was.", "The states at the Fermi level are averaged over about 0.1 eV.", "A label such as Ba1 counts that element's sites, in the structure's order.", "The formation energy is relative to bcc Ba and diamond Si."], "caution": "Some of these results are doubtful; see the notes after them.", "values": {"formation_energy_eV_per_atom": -0.458, "energy_above_hull_meV_per_atom": 13, "cohesive_energy_eV_per_atom": 3.48, "band_gap_eV": 0.0, "states_at_fermi_level_per_eV_per_atom": 0.36, "unenhanced_sommerfeld_coefficient_mJ_per_K2_per_mol_of_atoms": 0.85, "density_g_per_cm3": 4.27, "volume_Å3_per_atom": 37.51, "magnetic_order": "ferromagnetic", "kind_of_order_is_decided_in_this_method": false, "net_moment_μB_per_formula_unit": 0.18, "dimensions_of_bonding": 3, "is_polar": false, "nearest_neighbours_Å": {"Si–Si": 2.44, "Ba–Si": 3.37}, "neighbours": {"Ba1": "5 Si (1 at 3.43 and 4 at 3.54 Å) and 8 Ba (4 at 3.73 and 4 at 4.12 Å)", "Ba2": "5 Si at 3.37 to 3.68 Å and 5 Ba at 3.73 to 4.16 Å", "Si1": "9 Ba (1 at 3.43, 4 at 3.54 and 4 at 3.68 Å)", "Si2": "1 Si at 2.44 Å and 8 Ba at 3.37 to 3.54 Å"}, "lowest_mixture_of_other_formulas": [{"formula": "Ba3Si2", "space_group": "P4_32_12", "share_of_atoms": 0.625, "formation_energy_eV_per_atom": -0.484, "structure_is_by_analogy": true}, {"formula": "Ba2Si", "space_group": "Pnma", "share_of_atoms": 0.375, "formation_energy_eV_per_atom": -0.448, "structure_is_from": "the Materials Project"}], "energy_above_that_mixture_meV_per_atom": 13}, "measured": ["Measured at 298 K: a = 8.465 Å and c = 16.450 Å (Nesper and Zürcher, Zeitschrift für Kristallographie - New Crystal Structures 214, 20, 1999; COD 8101454). The relaxed volume is 1.8% larger. In the measured cell, the relaxed fractional coordinates put every atom within 0.18 Å of its measured place.", "The measured enthalpy of formation is −0.439 ± 0.054 eV per atom, by Knudsen effusion, taken here to be of the form with space group P4/ncc (Balducci et al., Intermetallics, 2008). A value from equilibria is for the temperatures at which they were measured, unless it has been carried over to 298 K.", "A measured enthalpy of formation is usually for about 298 K, and from the elements in their standard states. It includes zero-point motion and the heat that the compound and its elements take up from 0 K, which a calculated formation energy leaves out.", "Measured: formation enthalpy -339 kJ/mol (give or take 0.054, by Knudsen effusion).", "Measured: volume 36.84 Å³/atom (298 K, diffraction)."], "structure": {"origin_choice": 2, "cell": {"a": 8.51, "c": 16.574}, "sites": [["Ba", "4c", 0.25, 0.25, 0.2166], ["Ba", "16g", 0.0515, 0.5813, 0.1096], ["Si", "4c", 0.25, 0.25, 0.0099], ["Si", "8f", 0.1486, 0.8514, 0.25]], "relaxed_in": "r²SCAN", "before_relaxation": {"source": "a measured one from the Crystallography Open Database", "space_group": "P4/ncc", "origin_choice": 2, "cell": {"a": 8.465, "c": 16.45}, "sites": [["Ba", "4c", 0.25, 0.25, 0.227], ["Ba", "16g", 0.0597, 0.58, 0.1069], ["Si", "4c", 0.25, 0.25, 0.0095], ["Si", "8f", 0.1482, 0.8518, 0.25]]}}, "notes_on_the_results": {"notes": ["Its moments are too faint for the states to be ranked, so the kind of order isn't decided.", "Learned potentials relaxed some other structures of this formula and put them higher, and DFT didn't calculate them, so one may still be lower. The nearest is in space group I4/mcm, and is estimated to lie about 10 meV per atom higher.", "The relaxed crystal is itself among the listed phases, one from the Materials Project, and the Materials Project or the COD lists a sample in its space group.", "DFT often gives a metal weak moments that the real one lacks, so this one's may not be real."]}, "run_times": {"relaxation_and_ground_state": ["The learned potential PET-MAD, first guess at the structure, which DFT may not use (32 atoms): 10 s on 4 vCPUs (Intel Xeon).", "r²SCAN single point (32 atoms, 8 k-points, spin-polarised): 38 s on 4 vCPUs (AMD EPYC).", "r²SCAN single point, 12 runs (light settings): from 18 s to 2.5 min (both of those: 32 atoms, 36 k-points, spin-polarised) on 16 vCPUs, summing to 11 min.", "r²SCAN relaxation, 2 runs (32 atoms, spin-polarised): 45 s (72 k-points, 2 steps) and 3.2 min (36 k-points, 7 steps) on 16 vCPUs.", "r²SCAN single point with band energies (32 atoms, 72 k-points, bands at 43 k-points, spin-polarised): 83 s on 16 vCPUs (AMD EPYC).", "Together these used 4.5 vCPU-hours."]}}